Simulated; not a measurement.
{"formula": "RbCeRuH6", "space_group": "F-43m", "property": "Bader charges", "method": {"name": "r²SCAN, with Bader's analysis of the density", "program": "our DFT code", "known_error": "In our tests on over 100 crystals, our DFT code's and VASP's mean charges of an element differed by 0.01 e in the median, and by about 0.3 e at most, in perchlorates, where our DFT code's match a calculation with all the electrons."}, "notes": ["A Bader charge is not an oxidation state: in a salt it's usually smaller, and in an alloy it also counts how the atoms share the space.", "Our own script averages the atoms' charges, and gives any maximum of the density on a bond between two like atoms of a non-metal or metalloid to those atoms.", "The remaining notes are on the crystal's structure and ground state.", "r²SCAN leaves the 4f electron of trivalent Ce at the Fermi level, which can make an insulator a metal. A partly filled 4f shell has several states in r²SCAN, and a calculation can end in one that is up to 0.1 eV per atom above the lowest.", "r²SCAN can choose the wrong magnetic order, or give one to a crystal that really has none."], "caution": "The crystal's structure or ground state is in some doubt; see the notes after the results.", "structure": {"cell": {"a": 7.646}, "sites": [["Rb", "4a", 0, 0, 0], ["Ce", "4b", 0.5, 0.5, 0.5], ["Ru", "4c", 0.25, 0.25, 0.25], ["H", "24g", 0.0252, 0.25, 0.25]], "relaxed_in": "r²SCAN", "starting_structure": "a calculated one, made by putting other elements into a structure from the Materials Project or the Crystallography Open Database and relaxing it with the learned potential PET-OMat"}, "values": {"mean_charges_e": {"Rb": 0.73, "Ce": 1.93, "Ru": 0.16, "H": -0.47}, "mean_basin_volumes_Å3": {"Rb": 21.0, "Ce": 22.1, "Ru": 16.4, "H": 8.7}}, "ground_state": {"method": "r²SCAN", "program": "our DFT code", "energy_above_hull_meV_per_atom": 24, "magnetic_order": "ferromagnetic", "kind_of_order_is_decided_in_this_method": false}, "notes_on_the_results": {"notes": ["The remaining notes are on the crystal's structure and ground state.", "The magnetic order is undecided, since the lowest states are too close to rank with confidence.", "Beside the open 4f shell of trivalent Ce, the gap in r²SCAN usually opens at the 4f levels, and one of this size was typically a third of HSE06's in our tests."]}, "run_times": {"this_property": ["Our DFT code, r²SCAN single point with Bader charges (9 atoms, 8×8×8 k-mesh, spin-polarised): 49 s on 4 vCPUs (Intel Xeon)."]}}